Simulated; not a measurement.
{"formula": "AgCuCdSiSe4", "space_group": "I-4", "property": "surface energy and band edges", "of": {"face": "(1 0 3)", "terminations": ["Se, with Si at 0.52 Å beneath it as cut", "Ag, with Se at 0.45 Å beneath it as cut"]}, "method": {"name": "r²SCAN on a slab, with HSE06 for the band edges that are marked so", "program": "dft", "known_error": "In our tests on ten faces, ionisation energies were on average 0.4 eV off in HSE06 and 0.8 in r²SCAN, and up to 1.1 and 1.7 too low (MgO), and seven faces' affinities 0.3 and 0.4 eV off on average, and up to 0.9 and 1.2; the surface energy is untested."}, "notes": ["The cut breaks 3.3 Ag–Se (2.63 Å), 3.3 Cu–Se (2.41 Å), 1.6 Cd–Se (2.69 Å) and 1.6 Si–Se (2.30 Å) bonds per nm², for the two new faces together.", "The slab's two sides differ, so its energy and stress are their means, and any pair of numbers is in the order of the terminations.", "The slab is bare and stoichiometric. A learned potential (PET-OMat) chose its cut and starting positions, from which r²SCAN relaxed it, with its middle held. A reconstruction may have been missed.", "The remaining notes are on the crystal's structure and ground state.", "r²SCAN puts Cu's and Ag's filled d levels too high, so such a compound's gap is typically 0.6 to 1.1 eV too narrow, and can close."], "caution": "Some of these results are doubtful; see the notes after them.", "structure": {"cell": {"a": 5.832, "c": 11.269}, "sites": [["Ag", "2a", 0, 0, 0], ["Cu", "2b", 0, 0, 0.5], ["Cd", "2c", 0, 0.5, 0.25], ["Si", "2d", 0, 0.5, 0.75], ["Se", "8g", 0.2054, 0.2622, 0.6265]], "relaxed_in": "r²SCAN", "starting_structure": "a calculated one from the Open Quantum Materials Database", "slab": {"atoms": 48, "thickness_A": 18.9, "surface_cell": {"a": 5.83, "b": 10.81, "gamma": 105.7}}}, "values": {"mean_surface_energy_J_per_m2": 0.38, "ionisation_energy_eV": [5.34, 5.21], "electron_affinity_eV": [4.68, 4.55], "ionisation_energy_hse06_eV": [5.84, 5.75], "electron_affinity_hse06_eV": [4.47, 4.37], "mean_tensile_surface_stress_averaged_over_directions_N_per_m": 0.5, "outer_atoms_move_out_from_slab_middle_A": [{"Se": -0.2}, {"Ag": -0.87}]}, "ground_state": {"method": "r²SCAN", "program": "dft", "energy_above_hull_meV_per_atom": 12, "magnetic_order": "none"}, "notes_on_the_results": {"notes": ["Relaxing moves Ag atoms by up to 1.0 Å, so the values are of a face that has rearranged, and may no longer end as it was cut.", "Another cut of this face, which the learned potential puts about as low or lower, wasn't calculated to the end or failed a check."]}, "run_times": {"this_property": ["The learned potential PET-OMat, first guess at the structure, which DFT may not use (8 atoms): 12 s on 4 vCPUs (Intel Xeon).", "The learned potential PET-OMat, screening and relaxations of candidate slabs, 3 runs (at most 128 atoms): from 64 s (1 face) to 3.6 min (14 faces) on 16 vCPUs, summing to 6.2 min.", "r²SCAN single point, 18 runs: from 19 s (32 atoms, 6 k-points, cell with vacuum) to 7.2 min (96 atoms, 25 k-points, cell with vacuum) on 16 vCPUs (AMD EPYC), summing to 32 min.", "r²SCAN single point, 3 runs: from 29 s (8 atoms, 150 k-points) to 35 s (8 atoms, 165 k-points) on 4 vCPUs (AMD EPYC), summing to 99 s.", "r²SCAN relaxation in a fixed cell, 6 runs (cell with vacuum): from 30 s (24 atoms, 16 k-points, 5 steps) to 4.2 min (64 atoms, 12 k-points, 8 steps) on 16 vCPUs (AMD EPYC), summing to 12 min.", "r²SCAN single point with band energies, 3 runs (cell with vacuum): from 84 s (32 atoms, 25 k-points, bands at 38 k-points) to 4.0 min (64 atoms, 15 k-points, bands at 17 k-points) on 16 vCPUs (AMD EPYC), summing to 8.2 min.", "r²SCAN single point with band energies, 2 runs (8 atoms, bands at 1 k-point): 9 s (75 k-points) and 11 s (5×5×5 k-mesh) on 4 vCPUs (AMD EPYC).", "HSE06 single point with band energies (8 atoms, 75 k-points, bands at 1 k-point): 32 s on 16 vCPUs (AMD EPYC).", "HSE06 single point, 2 runs (cell with vacuum): 8.8 min (24 atoms, 9 k-points) and 23 min (32 atoms, 6 k-points) on 16 vCPUs (AMD EPYC).", "HSE06 single point (48 atoms, 6 k-points, cell with vacuum): 38 min on 32 vCPUs (AMD EPYC).", "Together these used 44 vCPU-hours.", "These runs were for 4 cuts of its faces together."]}}